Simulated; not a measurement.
{"formula": "In5As3Se3", "space_group": "Pmm2", "property": "band gap under pressure", "method": {"name": "r²SCAN+rVV10, from cells of slightly less and more volume with the shape and atoms relaxed, at 0 K", "program": "dft", "known_error": "In our tests of r²SCAN on nine mostly stiff crystals without moments, the gap's dE/d ln V was on average 1.0 eV from the measured one and its dE/dP 7 meV per GPa, though a soft crystal's error per GPa can be many times that."}, "caution": "The crystal's structure or ground state is in some doubt; see the notes after the results.", "structure": {"cell": {"a": 4.221, "b": 12.622, "c": 5.993}, "sites": [["In", "1a", 0, 0, 0], ["In", "2g", 0, 0.3454, 0.0093], ["In", "2h", 0.5, 0.1721, 0.5038], ["As", "1c", 0.5, 0, 0.2573], ["As", "2g", 0, 0.1735, 0.7608], ["Se", "1b", 0, 0.5, 0.7416], ["Se", "2h", 0.5, 0.351, 0.2812]], "relaxed_in": "r²SCAN+rVV10", "starting_structure": "a calculated one, made by putting other elements into a structure from the Materials Project or the Crystallography Open Database and relaxing it with the learned potential PET-OMat"}, "values": {"gap_slope_with_pressure_meV_per_GPa": 44.5, "gap_slope_with_log_volume_eV": -1.71, "least_direct_gap_slope_with_log_volume_eV": -1.72, "hydrostatic_bulk_modulus_GPa": 38.4}, "ground_state": {"method": "r²SCAN+rVV10", "program": "dft", "energy_above_hull_meV_per_atom": 15, "band_gap_eV": 0.4, "magnetic_order": "none"}, "notes_on_the_results": {"notes": ["With 1% less and more volume (steps of 0.01 in ln V), and the shape and atoms relaxed, the pressure changes by +0.39 and −0.38 GPa, which is a bulk modulus of 38.4 GPa. Each 1% of volume changes a by 0.27%, b by 0.28% and c by 0.45%.", "The r²SCAN+rVV10 gap changes by +17 meV when squeezed and by −18 meV when stretched, so dE/d ln V is −1.71 eV and dE/dP is 44.5 meV per GPa.", "The gap stays direct, so the least direct gap has nearly the same slope.", "The remaining notes are on the crystal's structure and ground state.", "In r²SCAN+rVV10, a gap as narrow as this crystal's is often half the real one, or less."]}, "run_times": {"this_property": ["r²SCAN+rVV10 relaxation in a fixed cell, 8 runs (11 atoms, 150 k-points): from 15 s (1 step) to 51 s (3 steps) on 16 vCPUs, summing to 3.8 min.", "r²SCAN+rVV10 single point with band energies, 3 runs (11 atoms, 72 k-points): from 26 s to 27 s (both of those: bands at 23 k-points) on 4 vCPUs (AMD EPYC), summing to 79 s.", "Together these used 66 vCPU-minutes."]}}